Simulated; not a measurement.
{"formula": "BaCuP2O7", "space_group": "P-1", "property": "effective masses", "method": {"name": "r²SCAN without spin–orbit coupling or phonons, as the bare bands' conductivity masses, averaged over each edge's carriers at 300 K", "program": "The DFT code and BoltzTraP2 26.3.1"}, "notes": ["A carrier's mass is the harmonic mean over directions.", "The distance to the next band is the least at one k-point, among the states within 0.1 eV of the edge.", "The moments are held in their order, which a real crystal may have lost at 300 K. Another order, even of nearly the same energy, can halve or double a heavy mass.", "Values are capped at 50 mₑ. A heavier mass is only rough, and the interpolation's noise can make it far too light.", "The remaining notes are on the crystal's structure and ground state.", "r²SCAN can choose the wrong magnetic order, or give one to a crystal that really has none."], "caution": "Some of these results are doubtful; see the notes after them.", "structure": {"cell": {"a": 5.225, "b": 7.425, "c": 7.598, "alpha": 103.08, "beta": 91.38, "gamma": 95.75}, "sites": [["Ba", "2i", 0.1946, 0.2764, 0.4268], ["Cu", "2i", 0.1803, 0.1441, 0.9018], ["P", "2i", 0.2885, 0.6885, 0.9019], ["P", "2i", 0.3106, 0.7662, 0.283], ["O", "2i", 0.0871, 0.888, 0.2949], ["O", "2i", 0.0908, 0.8325, 0.9163], ["O", "2i", 0.2184, 0.5234, 0.7499], ["O", "2i", 0.2739, 0.6205, 0.0897], ["O", "2i", 0.2983, 0.6564, 0.4275], ["O", "2i", 0.4282, 0.1189, 0.7111], ["O", "2i", 0.4368, 0.2189, 0.1012]], "relaxed_in": "r²SCAN", "starting_structure": "a measured one from the Crystallography Open Database"}, "values": {"electron_mass_mₑ": 24, "electron_masses_by_direction_mₑ": {"along a": 8.9, "at 4° from c": "over 50", "at 4° from the normal to the ac plane": "over 50"}, "electron_density_of_states_mass_mₑ": 15, "effective_density_of_conduction_states_at_300_K_per_cm3": 1.4e+21, "distance_to_the_next_conduction_band_of_its_spin_eV": 0.0, "hole_mass_mₑ": "over 50", "hole_masses_by_direction_mₑ": {"at 10° from the normal to the bc plane": "over 50", "at 8° from b": "over 50", "at 3° from the normal to the ab plane": "over 50"}, "hole_density_of_states_mass_mₑ": 22, "effective_density_of_valence_states_at_300_K_per_cm3": 2.7e+21, "distance_to_the_next_valence_band_of_its_spin_eV": 0.02}, "ground_state": {"method": "r²SCAN", "program": "dft", "energy_above_hull_meV_per_atom": 0, "magnetic_order": "antiferromagnetic"}, "notes_on_the_results": {"notes": ["Electrons: 8.94 mₑ along a, 81 at 4° from c and 650 at 4° from the normal to the ac plane, with a harmonic mean of 23.9. Their density-of-states mass, with all bands and valleys, is 14.9 mₑ. At the edge's own wavevector, the next band of its spin lies 0.04 eV higher. Among the states within 0.1 eV of the edge, that vertical distance falls to zero.", "Holes: 66 mₑ at 10° from the normal to the bc plane, 180 at 8° from b and 680 at 3° from the normal to the ab plane, with a harmonic mean of 130. Their density-of-states mass, with all bands and valleys, is 22.5 mₑ. At the edge's own wavevector, the next band of its spin lies 0.05 eV lower. Among the states within 0.1 eV of the edge, that vertical distance falls to about 0.02 eV.", "The gap of these bands, 1.83 eV, is well under HSE06's, 4.32, but HSE06 can overstate the gaps of such compounds, so either may be the nearer.", "The magnetic cell is twice as large as the crystal's primitive cell. That folds the bands, so the next band can be the same one, brought from another wavevector.", "The remaining notes are on the crystal's structure and ground state.", "Without a U, the gap in r²SCAN of a compound with moments on an open d shell can be several times too narrow."], "on_the_method": {"known_error": "We have no test on magnets or on bands as narrow as its electrons' and holes', whose masses depend strongly on the functional, and whose real carriers often hop as small polarons."}}, "run_times": {"this_property": ["r²SCAN single point with band energies, 7 runs (44 atoms, 72 k-points, spin-polarised): from 41 s (bands at 1 k-point) to 3.2 min (bands at 160 k-points) on 16 vCPUs (AMD EPYC), summing to 16 min.", "BoltzTraP2, band interpolation and Boltzmann transport (44 atoms, 16 bands, 152 irreducible k-points): 4 s on 4 vCPUs (Intel Xeon).", "Together these used 4.2 vCPU-hours."]}}